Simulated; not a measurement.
{"fragment": "cyclo[C(CH2CH3)CH2CH2CH2CHCH]", "formula": "C8H13", "face": "Mo(321)", "about": "Part of a network of reactions for the thermal atomic layer deposition of Mo on itself. The slab was cut from the crystal at rev-vdW-DF2's lattice (a = 3.149 Å), and is 8.2 Å thick, with its lowest 45% of atoms held. It has narrow (110) terraces, between close-packed steps. In rev-vdW-DF2's tests of this slab with Cl, CO and an adatom, a finer k-mesh than the energies' moved an energy of adsorption by up to 0.02 eV (0.9%), a wider cell (where the site was the same) by 0.010 eV (0.5%), and more held layers by 0.007 eV (0.4%), where the percentages are of those energies' mean size.", "method": "Plane-wave PAW DFT. rev-vdW-DF2 made the structures and vibrations, from starts that learned potentials proposed, and r²SCAN+rVV10, optB88-vdW and RPBE are single points on those structures. optB88-vdW is close kin to rev-vdW-DF2, so their agreement shows little, and RPBE has no dispersion, so it binds large fragments too weakly. A star marks what is adsorbed. Each fragment is alone in its cell on a clean face, where a film that grows is crowded and rough. Energies are electronic, with no zero-point energy unless they say so. The slab is Mo66, with its lowest 30 atoms held, in a cell of 1.11 nm² by 25 Å, with a dipole correction. Its k-mesh is 2×2 shifted for structures and 3×3 for energies, which are extrapolated from a Gaussian smearing of 0.2 eV. Each energy had a search for lower electronic states. rev-vdW-DF2's also tested for a magnet, and the other methods have spin only where it found one. Free molecules and solids were relaxed in rev-vdW-DF2 too, in cells and meshes of their own, and each method has one cutoff for them and the slab. Atoms count as bonded within 1.22 times the sum of their covalent radii plus 0.1 Å, and hollows of different stacking aren't told apart. Wavenumbers are with the slab held still, so by the reduced mass the stretch of a bond to one of its atoms is too low, by up to about half where that atom is much the lighter.", "search": "The learned potential PET-MAD relaxed 112 starts, which were made by docking it at random sites. It then tried 96 changes to the lowest. Another learned potential relaxed 144 more starts. DFT relaxed 5 of the proposed structures.", "known_errors": ["Against 9 binding energies of H, O and small molecules on Ru, Rh and Ir, derived from measurements, the mean absolute error was 0.33 eV (29% of the mean size) in rev-vdW-DF2, 0.49 (43%) in r²SCAN+rVV10, 0.33 (29%) in optB88-vdW and 0.29 (25%) in RPBE. In rev-vdW-DF2, all of them were too strong. RPBE's error is mostly that of NH₃ and two alkanes, which it binds too weakly or not at all. In rev-vdW-DF2, 7 differences between them of over 0.2 eV (0.61 on average) were 25% off, and 100% had the right sign. So rev-vdW-DF2 missed our pass mark (0.2 eV and 25%, with differences under 50% off and 85% right in sign). Trends between faces are barely tested. No measured case had a halogen, a precursor or a large ligand, or was on Mo or a compound.", "A random 75 early fragments were searched again, about three times as hard and from another seed. In rev-vdW-DF2 that found a state over 0.1 eV lower (3% of a mean formation energy) in 6 of them, by at most 0.8 eV. The larger ones among them had had about 50 to 65 starts on PET-MAD, where later ones have 112."], "first_starts_that_became_something_else_on_PET-MAD": {"cyclo[C(CH2CH3)CCHCH2CH2CH2]* + H*": 6, "[CH3][CH2][C]12[CH][CH]1[CH2][CH2][CH2]2*": 3, "cyclo[C(CH2CH3)CH2CH2CH2CCH]* + H*": 1}, "formation_energy_eV": {"reaction": "8 CH4(g) → cyclo[C(CH2CH3)CH2CH2CH2CHCH]* + 9.5 H2(g)", "rev-vdW-DF2": 4.35, "r²SCAN+rVV10": 4.9, "optB88-vdW": 4.37, "RPBE": 7.01, "range": "2.66 eV, 52% of their mean size (0.55 eV without RPBE)", "signs": "agree"}, "in_rev-vdW-DF2": {"bonded": "C to 1 Mo (×2); H to 1 Mo; C to 2 Mo (×2)", "bonds_to_the_slab_Å": {"C5–Mo(s)": [2.55], "H6–Mo(s)": [2.04], "C8–Mo(s)": [2.42, 2.61], "C9–Mo(s)": [2.19], "C11–Mo(s)": [2.33, 2.44]}, "own_bonds_Å": {"C1–C5": 1.53, "C5–H6": 1.16, "C5–C8": 1.51, "C8–C9": 1.44, "C9–C11": 1.46, "C11–C13": 1.53, "C13–C16": 1.53, "C8–C19": 1.53, "C16–C19": 1.53}, "bader_charge_e": -0.69, "bader_charges_e": {"C1": 0.04, "C5": -0.03, "C8": -0.22, "C9": -0.19, "C11": -0.32, "C13": 0.05, "C16": 0.03, "C19": 0.04}, "work_function_eV": {"clean": 4.45, "with_it": 3.72}, "d_band_centre_of_the_bonded_atoms_when_clean_eV": -0.15, "largest_move_of_a_slab_atom_Å": 0.15, "wavenumbers_cm-1": "44 64 72 113 149 162 187 225 247 292 329 354 410 458 498 548 615 679 723 759 821 840 866 905 932 976 1010 1024 1041 1048 1071 1121 1124 1161 1219 1236 1261 1277 1293 1316 1322 1342 1352 1374 1393 1419 1425 1442 1446 1486 2306 2772 2793 2879 2882 2923 2933 2934 2944 2962 3013 3025 3033", "poses_and_their_eV_above_it_on_the_structures_mesh": [["C to 1 Mo (×2); H to 1 Mo; C to 2 Mo (×2)", 0.0], ["C to 1 Mo (×2); H to 1 Mo; C to 2 Mo (×2)", 0.02], ["C to 1 Mo (×2); H to 1 Mo; C to 2 Mo (×2)", 0.1], ["C to 2 Mo (×2); C to 1 Mo (×3); H to 1 Mo (×2)", 0.41], ["C to 2 Mo; C to 1 Mo (×3); C to 3 Mo; H to 1 Mo (×2)", 0.43]], "structure_Å": "C1 0.00 0.00 3.86; H2 -0.15 1.09 3.90; H3 0.89 -0.25 4.47; H4 -0.88 -0.48 4.31; C5 0.22 -0.45 2.41; H6 -0.77 -0.12 1.92; H7 1.01 0.17 1.95; C8 0.55 -1.92 2.22; C9 1.95 -2.24 2.11; H10 2.69 -1.44 2.04; C11 2.37 -3.64 2.05; H12 3.48 -3.74 2.16; C13 1.57 -4.62 2.91; H14 1.87 -4.48 3.97; H15 1.80 -5.66 2.64; C16 0.06 -4.38 2.78; H17 -0.26 -4.71 1.76; H18 -0.49 -5.01 3.49; C19 -0.33 -2.91 2.97; H20 -0.25 -2.68 4.05; H21 -1.39 -2.77 2.70; Mo(s) -0.67 -1.02 0.09; Mo(s) 1.31 -2.87 0.13; Mo(s) 3.24 -4.76 0.07"}, "run_times": ["a search for a fragment's poses with the learned potential PET-MAD (87 atoms): 641 s on 16 vCPUs (AMD EPYC).", "relaxations with a learned potential, and not DFT (87 atoms): 29 s on one shared H100.", "rev-vdW-DF2 relaxation of a slab, 6 runs (66 to 87 atoms): 29 to 365 s each on 16 vCPUs (AMD EPYC, Intel Xeon).", "rev-vdW-DF2 single point on a slab, with a search for lower electronic states, 3 runs (66 to 87 atoms): 16 to 300 s each on 16 vCPUs (AMD EPYC).", "r²SCAN+rVV10 single point on a slab, with a search for lower electronic states, 2 runs (66 to 87 atoms): 117 to 561 s each on 16 vCPUs (AMD EPYC, Intel Xeon).", "optB88-vdW single point on a slab, with a search for lower electronic states, 2 runs (66 to 87 atoms): 36 to 85 s each on 16 vCPUs (AMD EPYC, Intel Xeon).", "RPBE single point on a slab, with a search for lower electronic states, 2 runs (66 to 87 atoms): 34 to 58 s each on 16 vCPUs (AMD EPYC).", "rev-vdW-DF2 force constants of an adsorbate by finite differences in the DFT code, 4 runs (87 atoms): 546 to 845 s each on 16 vCPUs (AMD EPYC, Intel Xeon)."]}